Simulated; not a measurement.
{"formula": "KFeCl4", "space_group": "Pnna", "property": "refractive index and optical absorption", "method": {"name": "r²SCAN+U+rVV10 by independent particles, moved to HSE06's gap, without excitons, local fields, phonons or spin–orbit coupling", "program": "dft", "known_error": "We have no test on magnets, and in our tests on 54 other crystals with direct gaps over 1.2 eV, it missed the refractive index measured below the gap by 3% on average."}, "notes": ["In a magnet one shift for all transitions is crude, and those within an ion's own shell, which colour many such crystals, are missing.", "The onsets share the error of HSE06's gap. In our tests on 44 magnetic insulators of 3d metals, HSE06 missed the measured gap, mostly an edge of absorption, by 0.7 eV on average, and was usually too wide.", "Coordinates of k are in the reciprocal axes of the conventional cell.", "The remaining notes are on the crystal's structure and ground state.", "In our tests on five chlorides and bromides, the gap in r²SCAN with a U was up to 1.5 eV too narrow.", "r²SCAN+U+rVV10 can choose the wrong magnetic order, or give one to a crystal that really has none."], "values": {"refractive_index_at_long_wavelengths": 1.74, "electronic_permittivity": 3.01, "refractive_index_at_589_nm": 1.79, "refractive_index_at_589_nm_by_polarisation": {"along a": 1.81, "along b": 1.78, "along c": 1.78}, "birefringence_at_long_wavelengths": 0.02, "birefringence_at_589_nm": 0.025, "abbe_number": 16, "onset_of_direct_absorption_at_1_per_μm_eV": 3.78, "onset_above_band_gap_eV": 0.02, "onset_of_direct_absorption_at_10_per_μm_eV": 3.86, "direct_absorption_at_589_nm_per_μm": 0, "efficiency_of_an_ideal_solar_cell_0.5_μm_thick_by_direct_absorption_percent": 0.3}, "structure": {"cell": {"a": 7.296, "b": 9.642, "c": 9.531}, "sites": [["K", "4d", 0.1787, 0.25, 0.25], ["Fe", "4c", 0.25, 0, 0.6838], ["Cl", "8e", 0.0086, 0.0455, 0.8165], ["Cl", "8e", 0.1675, 0.679, 0.9468]], "relaxed_in": "r²SCAN+U+rVV10 (U = 2.5 eV on Fe)", "starting_structure": "a calculated one from the Materials Project"}, "ground_state": {"method": "r²SCAN+U+rVV10", "program": "dft", "energy_above_hull_meV_per_atom": 0, "magnetic_order": "antiferromagnetic"}, "notes_on_the_results": {"notes": ["Every transition is moved up by 0.89 eV, which makes the least direct gap 3.77 eV, as in HSE06. That is also its band gap, to within 0.02 eV.", "The transition across r²SCAN+U+rVV10's least direct gap, at the zone-boundary point k = (0.5, 0, 0), is weak: its Kane energy 2|p|²/m is 0.02 eV, as a mean over polarisations (0.05 along a, 0.01 along b and 0.00 along c). That is summed over the 2 transitions within about 0.03 eV of the lowest. The first transition at that point whose mean Kane energy is 1 eV or more lies 2.35 eV higher. But absorption is strong just above that gap, so the transition across the least direct gap doesn't describe the edge.", "The polarisations' onsets lie close together: their spread, from where one reaches 1 per μm to where all do, is 0.03 eV.", "Up to 11 eV, the mean ε₂, smoothed by 0.1 eV, has peaks of 3.4 at 4.2 eV, 1.0 at 5.3 eV, 2.0 at 6.1 eV and 2.6 at 6.9 eV.", "The remaining notes are on the crystal's structure and ground state.", "The crystal's relaxation began in space group P2_1 with 24 atoms in the primitive cell, and ended within 0.03 Å of the higher symmetry of space group Pnna."]}, "run_times": {"this_property": ["HSE06 single point with band energies (24 atoms, 12 k-points, bands at 7 k-points, spin-polarised): 65 s on 32 vCPUs (AMD EPYC).", "r²SCAN+U+rVV10 single point with independent-particle optics (24 atoms, 54 k-points, 245 bands, k·p interpolation between the k-points, spin-polarised): 2.5 min on 16 vCPUs (AMD EPYC).", "r²SCAN+U+rVV10 single point with independent-particle optics (24 atoms, 54 k-points, 1 k-point for the optics, 71 empty bands, spin-polarised): 2.2 min on 16 vCPUs (AMD EPYC).", "Together these used 1.8 vCPU-hours."]}}